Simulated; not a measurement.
{"formula": "KV2O4(IO3)3", "space_group": "Ima2", "property": "relaxed structure and ground state", "method": {"name": "SCAN", "program": "VASP 6.6.1", "in_general": "The crystal is relaxed with density functional theory in VASP, a plane-wave PAW code, using SCAN, a meta-GGA functional, with spin. DFT starts from a learned potential's guess (PET-MAD or PET-OMat) where that lies near the starting structure, and from the starting structure too where the guess goes far. A few collinear magnetic orders are tried wherever a moment survives, and the relaxation keeps the starting symmetry unless such an order lowers it. All this is at 0 K, for perfectly ordered crystals, without zero-point energy, spin–orbit coupling, a Hubbard U or long-range dispersion forces. VASP gives the energies, forces and stresses, and our own optimiser moves the atoms and the cell, with the stress corrected for the finite cutoff."}, "values": {"volume_Å3_per_atom": 14.8, "density_g_per_cm3": 4.31, "formation_energy_eV_per_atom": -1.327, "band_gap_eV": 1.78, "least_direct_gap_eV": 1.78, "magnetic_order": "none"}, "structure": {"cell": {"a": 13.772, "b": 10.215, "c": 7.997}, "sites": [["K", "4b", 0.25, 0.1071, 0.0022], ["V", "8c", 0.1289, 0.0176, 0.4577], ["I", "4b", 0.25, 0.7222, 0.2135], ["I", "8c", 0.0106, 0.2475, 0.2234], ["O", "4a", 0, 0, 0.5052], ["O", "4b", 0.25, 0.5186, 0.8771], ["O", "4b", 0.25, 0.6537, 0.4197], ["O", "8c", 0.0389, 0.158, 0.9051], ["O", "8c", 0.1, 0.1108, 0.2528], ["O", "8c", 0.0978, 0.6584, 0.7946], ["O", "8c", 0.1496, 0.6175, 0.1308], ["O", "8c", 0.1529, 0.1422, 0.5747]], "relaxed_in": "SCAN", "starting_structure": "a measured one from the Crystallography Open Database", "before_relaxation": {"space_group": "Ima2", "cell": {"a": 14.136, "b": 10.201, "c": 8.064}, "sites": [["K", "4b", 0.25, 0.1102, 0], ["V", "8c", 0.1285, 0.0163, 0.4576], ["I", "4b", 0.25, 0.7178, 0.2138], ["I", "8c", 0.0088, 0.2446, 0.2306], ["O", "4a", 0, 0, 0.5167], ["O", "4b", 0.25, 0.5158, 0.8722], ["O", "4b", 0.25, 0.6489, 0.4195], ["O", "8c", 0.0384, 0.1574, 0.9034], ["O", "8c", 0.0968, 0.111, 0.2551], ["O", "8c", 0.0973, 0.6564, 0.8021], ["O", "8c", 0.1522, 0.6196, 0.1287], ["O", "8c", 0.1542, 0.1411, 0.5747]]}}, "measured": ["Measured at an unlisted temperature: a = 14.136 Å, b = 10.201 Å and c = 8.064 Å (Sun et al., Journal of the American Chemical Society, 2011; COD 4105915). The relaxed volume is 3.2% smaller. In the measured cell, the relaxed fractional coordinates put every atom within 0.08 Å of its measured place."], "notes_on_the_results": {"notes": ["Relaxed KV₂O₄(IO₃)₃: space group Ima2, 38 atoms in the primitive cell, 14.80 Å³ per atom, 4.31 g/cm³", "Neighbours: K has 8 O at 2.75 to 3.26 Å [2 more O at 3.69 Å]. V has 6 O (1 at 1.61, 4 at 1.82 to 1.98 and 1 at 2.26 Å) [VO₆ octahedron, uneven bonds, angles 79 to 100°]. I1 and I2 have 3 O at 1.79 to 1.88 Å [IO₃ trigonal pyramid]. O1 has 2 V at 1.82 Å (156° apart). O2 has 2 V at 1.83 Å (132° apart) and 1 K at 3.26 Å. O3 and O4 have 1 I at 1.79 Å and 1 K at 2.75 to 3.05 Å. O5 has 1 I at 1.88 Å, 1 V at 1.94 Å (I–O–V 127°) and 1 K at 2.88 Å. O6 has 1 I at 1.84 Å and 1 V at 2.26 Å (I–O–V 137°). O7 has 1 I at 1.87 Å and 1 V at 1.98 Å (I–O–V 139°). O8 has 1 V at 1.61 Å and 1 K at 2.95 Å. The shortest V–V distance is 3.34 Å.", "Formation energy: −1.327 eV per atom, from bcc K (space group Im-3m), bcc V (space group Im-3m, ferromagnetic in SCAN, unlike the real metal), solid I₂ (space group Cmce) and O₂ molecules.", "Magnetism: no moments survive from a start with parallel spins.", "Band gap (SCAN): 1.78 eV, direct, at the zone-boundary point k = (1, 0, 0). Here k is in the reciprocal axes of the conventional cell."]}, "run_times": {"this_calculation": ["The learned potential PET-OMat, first guess at the structure, which DFT may not use (38 atoms): 9 s on 4 vCPUs (Intel Xeon).", "VASP, SCAN single point, 2 runs (38 atoms): 12 min (45 k-points) and 69 min (16 k-points, spin-polarised, light settings) on 16 vCPUs (AMD EPYC).", "The learned potential PET-OMat, finite-difference Hessian to precondition DFT's relaxation (38 atoms): 23 s on 4 vCPUs (Intel Xeon).", "VASP, SCAN relaxation (38 atoms, 16 k-points, 5 steps): 42 min on 16 vCPUs (AMD EPYC).", "VASP, SCAN single point with band energies (38 atoms, 3×3×3 k-mesh, bands at 41 k-points): 30 min on 16 vCPUs (AMD EPYC).", "Together these used 41 vCPU-hours."]}}